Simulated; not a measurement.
{"formula": "Zn3Mn3O8", "space_group": "C2/m", "property": "orbital make-up of the electronic states", "method": {"name": "r²SCAN+U (U = 1.7 eV on Mn), with Löwdin's projections of the states", "program": "our DFT code", "known_error": "In our tests on eleven compounds of Cr to Ni, VASP's U, which acts on other orbitals than our DFT code's, gave the d states 1 to 9 points more of the valence edge, in one made the lowest empty state another band's, and moved the d states' centre up by up to 0.4 eV and the anion's p down by up to 0.6 in the five where those were compared, while another choice of orbitals often changes a share by 10 to 60% of itself."}, "notes": ["Our DFT code projects the states on free atoms' orbitals, made orthogonal by Löwdin's method, and our own script averages over energy, so counts and shares are approximate.", "A shell's centre is the mean energy of the middle 80% of its filled states, over all its element's atoms, and its marks are the means around their 10% and 90% points. Its count includes its share of the bonds, so a formally empty shell has one too.", "What a shell has below the lowest energy that is counted, as in the 2s bands of N, O and F, is left out, so its count can be short.", "In our tests against measurement (in arXiv:1505.05245 and arXiv:2007.11150), r²SCAN put the d states of Zn and Cd 1.6 to 3.2 eV too high.", "Energies are from the valence-band top, and states are counted down to −12 eV, or −17 for Zn 3d. A shell may have gaps between its marks, so its centre is a mean and needn't be a level. Weight in a distant band can pull a mark far out, and the centre too.", "The U lowers the filled states of the shell that it acts on and raises the empty ones, so these figures depend on its size.", "The shares of the highest filled and the lowest empty state are means over any states that are degenerate with them. Those within 0.3 eV can differ, since a flatter band nearby can outweigh that state.", "The rest of the states lies in shells that aren't named, such as most elements' outer s, or in no orbital, as between the atoms. Most metals' empty p shells aren't projected on, so their neighbours' counts and shares take in part of that weight.", "The remaining notes are on the crystal's structure and ground state.", "In our tests on oxides, the gap in r²SCAN with a U missed measured ones by 0.5 eV on average, and was about as often too wide as too narrow.", "r²SCAN+U can choose the wrong magnetic order, or give one to a crystal that really has none."], "caution": "The crystal's structure or ground state is in some doubt; see the notes after the results.", "values": {"filled_shells": {"Zn 3d": {"electrons_per_atom": 9.9, "centre_eV": -5.8, "lower_mark_eV": -7.0, "upper_mark_eV": -3.7}, "Mn 3d": {"electrons_per_atom": 4.9, "centre_eV": -4.65, "lower_mark_eV": -7.1, "upper_mark_eV": -2.1}, "O 2p": {"electrons_per_atom": 5.2, "centre_eV": -4.39, "lower_mark_eV": -7.1, "upper_mark_eV": -2.0}}, "shares_within_0.3_eV_of_the_valence_band_top_percent": {"O 2p": 58, "Mn 3d": 37, "Zn 3d": 1, "the rest": 3}, "shares_within_0.3_eV_of_the_conduction_band_bottom_percent": {"Mn 3d": 52, "O 2p": 33, "Zn 3d": 1, "the rest": 14}, "shares_of_the_highest_filled_state_percent": {"O 2p": 63, "Mn 3d": 34, "Zn 3d": 1, "the rest": 1}, "shares_of_the_lowest_empty_state_percent": {"Mn 3d": 53, "O 2p": 32, "Zn 3d": 1, "the rest": 15}, "other_spins_edge_below_the_valence_band_top_eV": 1.35, "other_spins_edge_above_the_conduction_band_bottom_eV": 1.24, "top_and_bottom_have_opposite_spins": false}, "structure": {"cell": {"a": 10.11, "b": 5.973, "c": 6.009, "beta": 125.43}, "sites": [["Zn", "2a", 0, 0, 0], ["Zn", "4i", 0.3747, 0, 0.6008], ["Mn", "2c", 0, 0, 0.5], ["Mn", "4e", 0.25, 0.25, 0], ["O", "4i", 0.2311, 0, 0.718], ["O", "4i", 0.2462, 0, 0.1993], ["O", "8j", 0.0135, 0.2259, 0.7434]], "relaxed_in": "r²SCAN+U (U = 1.7 eV on Mn)", "starting_structure": "a guess, made by putting other elements into another crystal's structure, and relaxing or resizing it with learned potentials"}, "ground_state": {"method": "r²SCAN+U", "program": "our DFT code", "energy_above_hull_meV_per_atom": 15, "magnetic_order": "ferromagnetic"}, "notes_on_the_results": {"notes": ["The remaining notes are on the crystal's structure and ground state.", "The gap depends on the magnetic order: on the k-points of the final runs in r²SCAN+U, an order with opposed spins at +1.9 meV per Mn has a gap about 0.4 eV wider than the given order's.", "The electrons with a U may settle in several states, and this is the lowest that a search found in this cell."]}, "run_times": {"this_property": ["Our DFT code, r²SCAN+U single point with density of states (14 atoms, 7×7×7 k-mesh, 13×13×13 k-mesh for the density of states, spin-polarised): 79 s on 16 vCPUs (AMD EPYC)."]}}